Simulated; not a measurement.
{"film": "MoSi2", "face": "tetragonal MoSi₂(110)", "precursor": "Mo(C6H6)2", "co_reactants": ["SiH4"], "abbreviations": {"C6H6": "benzene, C6H6"}, "about": "A calculated cycle of thermal atomic layer deposition (ALD), in growth on one face of the film itself, so it says nothing of nucleation on another material. Its values are calculated, and use a measurement only where they say so. The precursor and the process may never have been tried, and volatility wasn't calculated. * marks an adsorbed species, (g) a gas and (s) a solid. Formulas show which atoms are joined, and no multiple bonds.", "caveat": "In rev-vdW-DF2's tests of this slab with Cl, CO and an adatom, a finer k-mesh than the energies' moved an energy of adsorption by up to 0.005 eV (0.2%), a wider cell (where the site was the same) by 0.007 eV (0.3%), and more held layers by 0.04 eV (2.1%), where the percentages are of those energies' mean size. The film is taken to be this form of the crystal, though it may grow in another, or be amorphous.", "series": ["Thermal ALD on tetragonal MoSi₂(110) with SiH4, in which the metal's precursor changes", "Thermal ALD on tetragonal MoSi₂(110) from Mo(C6H6)2, in which the co-reactant changes", "Thermal ALD from Mo(C6H6)2 and SiH4, in which the film or its face changes"], "conditions": "Mo(C6H6)2 at 10 Pa for 2 s, then SiH4 at 100 Pa for 10 s, each followed by 5 s in vacuum.", "method": {"slab": "The slab was cut from the crystal at rev-vdW-DF2's lattice (a = 3.215, c = 7.867 Å), and is 6.8 Å thick, with its lowest 50% of atoms held and Mo and Si outermost. In rev-vdW-DF2 its surface energy is 8% above that of the lowest face that was tried, (112), at chemical potentials midway between those of the film's equilibria with its two neighbouring solids.", "dft": "Plane-wave PAW DFT in our DFT code. Each adsorbed fragment and each step was calculated alone on a slab about 11 to 14 Å wide. Learned potentials proposed poses and paths, and rev-vdW-DF2 gave the structures and the adsorbates' harmonic vibrations. r²SCAN+rVV10, optB88-vdW and RPBE are single points on those. optB88-vdW is close kin to rev-vdW-DF2, so their agreement shows little. RPBE has no dispersion, and can leave a molecule unbound on those structures, which acts as a false barrier to its landing, so its kinetics means little for bulky precursors.", "network": "The steps were listed by rule: the loss of each ligand, the scissions of small fragments, chosen transfers of H and of ligands, and the ways to volatile products. A step outside that list may be faster. A metal complex or silane that any of our cycles doses is taken only in the pose in which it lands, even where a step makes it on the face. Some have a form that is lower by 0.2 to about 2 eV, so such a step can be far too slow. A larger ligand breaks down only by the one or two routes that a rough search with the learned potential PET-MAD found easiest, and takes H in one order. That choice matters: for one Ru precursor, adding other cycles' carbon fragments cut the growth 7 to 600 times, and the precursor's own deposition thousands of times.", "rates": "Harmonic transition-state theory, on the adsorbates' own modes less a saddle's lowest, with those under 50 cm⁻¹ raised to that, and ideal gases with their full entropy. There's no tunnelling, and equivalent paths count once. Diffusion and a molecule's landing in its adsorbed state are assumed to have no barrier. An atom joins or leaves a solid, with no barrier, as a bare adatom. On a flat face a lone one usually lies well above the solid, so the last ligand may leave more easily at a real step or island. A metal atom can also do so with one of the face's O, as at a kink, and in a further run with one halogen. Either can give etching, which may or may not be real. Where DFT's layers of a compound film's own elements, or of Al or Zn, gather into islands, atoms also pass straight between those and the solids, which can speed etching as well as growth, though a step's values are a lone adatom's. Other atoms first have to leave theirs.", "simulation": "Our own mean-field rate equations, with 15 sites a nm² and nothing fitted to measurements, ran from the clean face for up to 100 cycles. Residues can go on building up for thousands, so even a growth that isn't marked as still changing may later fall, or stop. By-products never return, one with a metal, Si or B but no C or H leaves no faster than its vapour pressure in that functional allows (where it isn't also a reactant, and the calculated solids and 100 Pa of O2 can make it up; RPBE's is often many powers of ten above the others', and can give false etching), and the face keeps its structure. In a cycle, residues stay on top and block the face, and a solid that their chemical potentials favour is only noted. The precursor was also run by itself, on the steps that all its cycles on this face share, and once more with its metal's carbides, nitrides, oxides and phosphides free to grow and one atomic layer of the film within reach. Any carbon of its own can also become graphite, with no barrier, in a third such run, and in no other. In those three its own O, and its N except on a nitride, are crowded as its other fragments are. No other solid has a surface of its own, so the model can miss the growth of an oxide that ends a real window. The cycles ended sooner only where they repeated exactly, or were very slow to integrate. Any others are marked as still changing if their deposit varied by over 5% plus 0.005 atoms a nm² in the last 30, unless they swing. A swing's mean can depend on the time steps. The metal and each calculated compound of the film's two elements can grow, with no barrier to nucleation or to mixing, though a bare metal atom reaches a compound only through its pure solid, and one atomic layer of the earlier film can react in each cycle, or in the whole of a reactant's run by itself. Many windows rest on that depth. Si or B that nothing takes up stays adsorbed, so its dose limits itself by assumption. Bare foreign adatoms that are under 1e-20 a site name no solid, unless the face also holds islands of them, or bare carbon chains.", "crowding": "A fragment's binding weakens as in DFT's layers of it, or of one with the same two or more atoms other than H, and steeply beyond the densest, which a small cell can make too sharp for a large ligand. Any other, and NH3, is raised by the layer's spreading pressure times its van der Waals footprint, and if it's volatile by at most its binding. Any attraction in DFT's layers is left out, unless single atoms gather into islands. A gas with a calculated vapour pressure counts as volatile above 1e-4 Pa, a sharp switch that can itself start or stop the growth. Only this cycle's own layers lend their curves, so another cycle on this face may crowd the same fragment differently. A molecule that may lie on top of the layer takes almost no room, so one that evaporates slowly can pile up past a layer. A metal complex's saddle is raised as its reactants are, and any other by the mean of its two sides. There are no hydrogen bonds between unlike species, so NH3 and H2O are hindered too much. In 5678 of our rev-vdW-DF2 calculations of a fragment or a saddle in a layer of another, made after this rule was chosen, the mean rise was 0.52 eV, and 0.80 eV by this rule, whose mean error was 0.50 eV (77% of the rises' mean size). 40% of those layers were of O, CO, Cl or F, and 75% on pure metals. A full layer can jam, since a step's products need their whole size in it, which can give a false lack of growth. Growth can be very sensitive to those sizes: making one residue 7% smaller cut one cycle's a hundredfold, and giving fragments that differ only in H their own sizes, in place of one, moved some onsets by over 200 K, in several functionals alike. The model also assumes that H crowds only H, that bare metal atoms crowd only each other, that a co-reactant's own O, N, halogen, Si, B, Al or Zn species crowd only each other (but for O beside a halide or oxide precursor), and that all the rest crowd each other. In DFT's layers those groups do crowd each other. The assumption stands in for a real layer's defects and for reactions on top of it, so the groups' amounts can add up to more than a real face holds. One further run has a single group. Where a layer was calculated in two cells, and its lone fragment binds more strongly in the wider one than in the narrower, that gain is left out, as is any smaller repulsion."}, "checks_against_measurements": ["This model missed our pass mark against published processes (70% of each outcome right, and temperatures within 50 K, better than guessing their median and 75% in order). So did an earlier version, whose cases guided its changes. It ran at its own doses, on flat faces, and is fitted to no case, but wasn't built blind to any. Growth counted, self-limited or not, at any temperature that the paper tried, unless one foreign solid stayed favoured. The figures are rev-vdW-DF2's. Its new cases are too few for a pass. Of 6 processes that grew the metal, it grew it in 3, but all of those are just old cases with one more dose. In 6 that grew an oxide or a nitride, it grew no metal, but nothing else either. For 7 precursors, its temperatures of decomposition were a mean 219 K from the published ones (42% of the absolute temperature; +162 K with its sign), or 120 K (23%; +40 K) if their carbon can become graphite, against 85 K for guessing their median. Many of the published ones are only upper bounds, and one is disputed. On the old cases, which are no test of the changes, it grew the metal in 19 of the 24 that did (RPBE in 4, and rev-vdW-DF2 in 2 if every adsorbate crowds every other), and wrongly in 3 of the 11 that didn't. It was off by 78 K (16%; +58 K) in 18 lowest reported temperatures of growth, against 47 K for guessing, and by 267 K (50%; +255 K) in 8 of decomposition, or 126 K (24%; +37 K) with graphite, against 86 K. Temperatures outside 50 to 650 °C count as those ends, and without graphite 9 of the 15 precursors didn't decompose below 650 °C. Most of the processes that grew the metal burn the ligands of Ru, Rh or Ir, and none confirms the model's growth from a chloride, or of a silicide or an aluminide.", "The model also missed our pass mark on published processes for Co, Cu, Ni, Pt, W and four nitrides, with no silicide or aluminide among them. They were listed beforehand, but the model was then changed after runs on closely related cycles, and a few weren't calculated. In rev-vdW-DF2 it grew the metal in 13 of 15 that did (7 if every adsorbate crowds every other, and 4 in RPBE), though two of those were only a Cu precursor's own decomposition. The count stayed at 13 until more of nitrogen's steps were added, which made it 14, but that came after these results had been seen, so the gain is no test. It grew the metal in just 2 of 12 more that had been set aside as poorer tests. It grew a conducting nitride in 2 of 10 that did, and only from 450 °C. Of 28 that gave an oxide, another nitride or nothing, it wrongly grew the conductor in 11 (4 with that crowding), and nothing in 14. With O₂ or O₃ as the only co-reactant, all 12 processes of Co, Cu, Ni and W really gave oxides, but it gave the metal in 7. It was off by a mean 122 K (23% of the absolute temperature; +89 K with its sign) in 11 lowest reported temperatures of growth, most of all on the nitrides, against 79 K for guessing their median. In 11 temperatures of decomposition, many only bounds and none on Cu or Ni, it was off by 264 K (51%; +264 K), or 135 K (26%; +84 K) with graphite, against 66 K. Those figures count as 650 °C the 2 that didn't grow below that, and the 7 that didn't decompose (1 with graphite).", "Against the tabulated enthalpies of 26 whole reactions of 12 precursors (halides, carbonyls and RuO₄), for each molecule of precursor, the mean absolute error was 1.57 eV (47% of the mean size) in rev-vdW-DF2, 1.59 (47%) in r²SCAN+rVV10, 1.94 (57%) in optB88-vdW and 1.76 (52%) in RPBE. Every one was too far uphill in every method, so the methods' spread doesn't show this error. VASP repeated three of them in all but RPBE, and was a further 0.05 to 0.36 eV uphill (2% to 13% of the error). In rev-vdW-DF2, 93 differences between them of over 0.3 eV (5.1 on average) were 15% off, and 95% had the right sign. So rev-vdW-DF2 missed our pass mark (0.5 eV and 15%). For 3 that burn two precursors' ligands, the mean absolute error was 5.53 eV (8.9% of the mean size) in rev-vdW-DF2, 4.46 (7.1%) in r²SCAN+rVV10, 5.67 (9.1%) in optB88-vdW and 4.88 (7.8%) in RPBE. So rev-vdW-DF2 missed our pass mark (the same).", "Against 15 barriers of small molecules on Ru, Rh, Ir and NiAl, derived from measurements (three are those of functionals that match molecular beams, one of them RPBE), the mean absolute error was 0.41 eV (46% of the mean size) in rev-vdW-DF2, 0.50 (55%) in r²SCAN+rVV10, 0.35 (39%) in optB88-vdW and 0.16 (18%) in RPBE. On average rev-vdW-DF2 put the 7 from the gas 0.56 eV (77%) too low, the 5 splittings on the surface 0.29 eV (31%) too low and the 3 recombinations 0.28 eV (22%) too high. In rev-vdW-DF2, 29 differences between them of over 0.2 eV (0.87 on average) were 58% off, and 86% had the right sign. So rev-vdW-DF2 missed our pass mark (0.2 eV and 25%, with differences under 50% off and 85% right in sign). RPBE met it. Trends between faces are barely tested. No measured case had a halogen, a precursor or a large ligand, or was on Mo or a silicide.", "Against 9 binding energies of H, O and small molecules on Ru, Rh and Ir, derived from measurements, the mean absolute error was 0.33 eV (29% of the mean size) in rev-vdW-DF2, 0.49 (43%) in r²SCAN+rVV10, 0.33 (29%) in optB88-vdW and 0.29 (25%) in RPBE. In rev-vdW-DF2, all of them were too strong. RPBE's error is mostly that of NH₃ and two alkanes, which it binds too weakly or not at all. In rev-vdW-DF2, 7 differences between them of over 0.2 eV (0.61 on average) were 25% off, and 100% had the right sign. So rev-vdW-DF2 missed our pass mark (0.2 eV and 25%, with differences under 50% off and 85% right in sign). Trends between faces are barely tested. No measured case had a halogen, a precursor or a large ligand, or was on Mo or a compound."], "this_network": {"fragments": 64, "steps": {"with a saddle": 75, "with an estimated top": 1}, "layers": 11}, "how_steps_are_given": "Each functional's list is the reaction energy and the barrier (electronic, in eV), and log10 of the rate constant per second at 200, 300 and 400 °C. All are for the bare face, and count from reactants that lie apart, so crowding changes them. A rate is the constant times each reactant's coverage, and a landing's is for one site at its dose's pressure. The bonds and the prefactor are rev-vdW-DF2's, and the prefactor goes with the electronic barrier at 300 °C. The lists of fastest steps rank only scissions, chosen transfers and desorption, and not additions or most other reverse steps, which may be faster.", "cycle": {"simulation": "rev-vdW-DF2's at 400 °C", "outcome": "no growth of MoSi2, with solid SiC favoured", "route": "A closed route for one unit of film, which doesn't run at any useful rate. It's pieced together from the commonest steps in any of that simulation's cycles, with a preference for taking up a co-reactant and for ordinary by-products.", "net": {"reaction": "Mo(C6H6)2(g) + 2 SiH4(g) → MoSi2(s) + 2 C6H6(g) + 4 H2(g)", "electronic energy, and free energy at 200, 300 and 400 °C with each gas at 1 bar, in eV": {"rev-vdW-DF2": [-3.28, -5.04, -5.38, -5.73], "r²SCAN+rVV10": [-3.3, -5.05, -5.39, -5.75], "optB88-vdW": [-2.95, -4.71, -5.05, -5.4], "RPBE": [-3.23, -4.98, -5.33, -5.68]}, "agreement": "The functionals agree on the sign at 300 °C, where they differ by up to 0.34 eV, or 6% of its mean size.", "by_other_methods": {"about": "Enthalpy at 298 K, partly from measurement. The gases and the solid's free atoms are in each method, in Gaussians, with rev-vdW-DF2's vibrations. The atoms condense by their elements' measured enthalpies of sublimation (CRC Handbook, 2000), and a compound forms from its elements in rev-vdW-DF2. It has no spin–orbit coupling, whose lowering of a heavy atom would put deposition further downhill. No rate or simulation uses it. Against the tabulated enthalpies of 12 reductions of gaseous halides and oxides by H₂, the mean absolute error was 0.46 eV (20% of the mean size) in ωB97M-V, 0.55 (23%) in ωB97M(2) and 0.35 (15%) in CCSD(T). So ωB97M-V missed our pass mark (0.5 eV and 15%). On the 26 reactions by which the slabs' methods were checked, the mean absolute error was 0.72 eV (21% of the mean size) in ωB97M-V, 0.85 (25%) in ωB97M(2) and 0.32 (9.4%) in CCSD(T). On the 3 that burn ligands, the mean absolute error was 1.68 eV (2.7% of the mean size) in ωB97M-V, 1.68 (2.7%) in ωB97M(2) and 0.32 (2.1%) in CCSD(T) (on the 1 that gave a value). No scored case had Rh or Ir.", "enthalpy_at_25_°C_eV": {"CCSD(T)": -3.64, "ωB97M-V": -3.88, "ωB97M(2)": -3.07}}}, "doses": [{"dose": "Mo(C6H6)2", "sum": "Mo(C6H6)2(g) + 2 Si* → MoSi2(s) + 2 cyclo[CCCHCHCHCH]* + 2 H2(g)", "steps": [{"step": "Mo(C6H6)2(g) → Mo(C6H6)2*", "rev-vdW-DF2": [-0.92, 0.0, 3.7, 3.7, 3.6], "r²SCAN+rVV10": [-0.98, 0.0, 3.7, 3.7, 3.6], "optB88-vdW": [-0.99, 0.0, 3.7, 3.7, 3.6], "RPBE": [0.3, 0.3, -3.5, -2.7, -2.1]}, {"step": "Mo(C6H6)2* → Mo(cyclo[CCHCHCHCHCH])(C6H6)* + H*", "rev-vdW-DF2": [-1.82, 0.39, 9.9, 10.4, 10.7], "r²SCAN+rVV10": [-1.85, 0.45, 9.3, 9.9, 10.3], "optB88-vdW": [-1.84, 0.45, 9.4, 9.9, 10.3], "RPBE": [-1.15, 0.61, 7.6, 8.5, 9.1], "bonds_at_the_saddle": "C–H 1.61 Å", "log10_prefactor": 13.8}, {"step": "Mo(cyclo[CCHCHCHCHCH])(C6H6)* → Mo(C6H6)* + cyclo[CCHCHCHCHCH]*", "rev-vdW-DF2": [0.03, 0.77, 4.7, 6.1, 7.2], "r²SCAN+rVV10": [-0.02, 0.81, 4.3, 5.8, 6.9], "optB88-vdW": [0.16, 0.73, 5.2, 6.5, 7.5], "RPBE": [0.25, 0.69, 5.6, 6.9, 7.8], "bonds_at_the_saddle": "Mo–C 2.99 Å", "log10_prefactor": 13.0}, {"step": "Mo(C6H6)* → Mo(cyclo[CCHCHCHCHCH])* + H*", "rev-vdW-DF2": [0.5, 1.02, 2.9, 4.5, 5.7], "r²SCAN+rVV10": [0.57, 1.11, 2.0, 3.8, 5.0], "optB88-vdW": [0.53, 1.13, 1.7, 3.5, 4.9], "RPBE": [0.75, 1.29, 0.0, 2.2, 3.7], "bonds_at_the_saddle": "C–H 1.71 Å", "log10_prefactor": 13.5}, {"step": "Mo(cyclo[CCHCHCHCHCH])* → Mo* + cyclo[CCHCHCHCHCH]*", "note": "Its top is the highest of several saddles.", "rev-vdW-DF2": [1.34, 1.42, -1.6, 0.9, 2.7], "r²SCAN+rVV10": [1.48, 1.59, -3.4, -0.6, 1.4], "optB88-vdW": [1.34, 1.44, -1.7, 0.8, 2.6], "RPBE": [1.63, 1.81, -5.7, -2.5, -0.2], "bonds_at_the_saddle": "Mo–C 3.11 Å", "log10_prefactor": 13.4}, {"step": "cyclo[CCHCHCHCHCH]* → cyclo[CCCHCHCHCH]* + H*", "times": "2", "rev-vdW-DF2": [-0.2, 0.34, 10.5, 11.0, 11.4], "r²SCAN+rVV10": [-0.21, 0.36, 10.3, 10.8, 11.2], "optB88-vdW": [-0.32, 0.33, 10.7, 11.2, 11.5], "RPBE": [-0.47, 0.26, 11.4, 11.7, 12.0], "bonds_at_the_saddle": "C–H 1.66 Å", "log10_prefactor": 14.0}, {"step": "2 H* → H2*", "times": "2", "rev-vdW-DF2": [-0.14, 0.15, 11.0, 11.3, 11.5], "r²SCAN+rVV10": [-0.21, 0.1, 11.5, 11.7, 11.8], "optB88-vdW": [-0.1, 0.22, 10.3, 10.7, 11.0], "RPBE": [-0.2, 0.11, 11.4, 11.6, 11.8], "bonds_at_the_saddle": "H–H 1.38 Å", "log10_prefactor": 12.6}, {"step": "H2* → H2(g)", "times": "2", "rev-vdW-DF2": [0.61, 0.61, 8.6, 9.6, 10.3], "r²SCAN+rVV10": [0.69, 0.69, 7.7, 8.9, 9.7], "optB88-vdW": [0.55, 0.55, 9.3, 10.1, 10.7], "RPBE": [0.38, 0.38, 11.1, 11.6, 12.0], "log10_prefactor": 15.0}, {"step": "Mo* → Mo(s)", "reaction_energy_eV": {"rev-vdW-DF2": -1.89, "r²SCAN+rVV10": -2.04, "optB88-vdW": -1.8, "RPBE": -1.8}}, {"step": "3 Mo(s) + Si* → Mo3Si(s)", "times": "1/3", "reaction_energy_eV": {"rev-vdW-DF2": -0.9, "r²SCAN+rVV10": -1.05, "optB88-vdW": -0.75, "RPBE": -0.99}}, {"step": "1/5 Mo3Si(s) + Si* → 3/5 MoSi2(s)", "times": "5/3", "reaction_energy_eV": {"rev-vdW-DF2": -0.26, "r²SCAN+rVV10": -0.3, "optB88-vdW": -0.15, "RPBE": -0.34}}]}, {"dose": "SiH4", "sum": "2 cyclo[CCCHCHCHCH]* + 2 SiH4(g) → 2 C6H6(g) + 2 H2(g) + 2 Si*", "steps": [{"step": "SiH4(g) → SiH4*", "times": "2", "rev-vdW-DF2": [-1.29, 0.0, 5.2, 5.1, 5.1], "r²SCAN+rVV10": [-1.41, 0.0, 5.2, 5.1, 5.1], "optB88-vdW": [-1.13, 0.0, 5.2, 5.1, 5.1], "RPBE": [-0.62, 0.0, 5.2, 5.1, 5.1]}, {"step": "SiH4* → SiH3* + H*", "times": "2", "rev-vdW-DF2": [0.03, 0.03, 12.8, 12.9, 12.9], "r²SCAN+rVV10": [0.13, 0.13, 11.9, 12.3, 12.5], "optB88-vdW": [-0.03, 0.02, 12.8, 12.9, 12.9], "RPBE": [0.02, 0.03, 12.7, 12.8, 12.8], "bonds_at_the_saddle": "Si–H 2.40 Å", "log10_prefactor": 13.1}, {"step": "SiH3* → SiH2* + H*", "times": "2", "rev-vdW-DF2": [-0.27, 0.22, 11.5, 11.8, 12.1], "r²SCAN+rVV10": [-0.34, 0.22, 11.4, 11.8, 12.0], "optB88-vdW": [-0.21, 0.26, 11.0, 11.4, 11.7], "RPBE": [-0.18, 0.23, 11.3, 11.7, 12.0], "bonds_at_the_saddle": "Si–H 2.51 Å", "log10_prefactor": 13.7}, {"step": "SiH2* → SiH* + H*", "times": "2", "note": "Its top isn't a converged saddle, but is held where a learned potential's was.", "rev-vdW-DF2": [0.09, 0.1, 12.3, 12.4, 12.5], "r²SCAN+rVV10": [0.13, 0.13, 12.1, 12.3, 12.4], "optB88-vdW": [0.07, 0.11, 12.2, 12.3, 12.5], "RPBE": [0.11, 0.11, 12.2, 12.4, 12.5], "log10_prefactor": 13.3}, {"step": "SiH* → Si* + H*", "times": "2", "rev-vdW-DF2": [-0.04, 0.19, 11.4, 11.7, 11.9], "r²SCAN+rVV10": [0.05, 0.3, 10.2, 10.7, 11.0], "optB88-vdW": [-0.04, 0.2, 11.3, 11.6, 11.8], "RPBE": [0.06, 0.26, 10.6, 11.1, 11.3], "bonds_at_the_saddle": "Si–H 2.08 Å", "log10_prefactor": 13.3}, {"step": "cyclo[CCCHCHCHCH]* + H* → cyclo[CCHCHCHCHCH]*", "times": "2", "rev-vdW-DF2": [0.2, 0.54, 6.9, 7.9, 8.6], "r²SCAN+rVV10": [0.21, 0.57, 6.6, 7.6, 8.4], "optB88-vdW": [0.32, 0.64, 5.8, 7.0, 7.8], "RPBE": [0.47, 0.73, 4.8, 6.2, 7.1], "bonds_at_the_saddle": "C–H 1.66 Å", "log10_prefactor": 12.6}, {"step": "cyclo[CCHCHCHCHCH]* + H* → C6H6*", "times": "2", "rev-vdW-DF2": [-0.12, 0.6, 5.9, 7.1, 7.9], "r²SCAN+rVV10": [-0.13, 0.68, 5.1, 6.4, 7.3], "optB88-vdW": [-0.31, 0.61, 5.8, 7.0, 7.8], "RPBE": [-0.61, 0.61, 5.8, 7.0, 7.8], "bonds_at_the_saddle": "C–H 1.78 Å", "log10_prefactor": 12.4}, {"step": "C6H6* → C6H6(g)", "times": "2", "rev-vdW-DF2": [0.77, 0.77, 7.8, 9.1, 9.9], "r²SCAN+rVV10": [0.81, 0.81, 7.4, 8.7, 9.6], "optB88-vdW": [0.82, 0.82, 7.3, 8.6, 9.6], "RPBE": [-0.3, 0.0, 13.0, 13.1, 13.1], "log10_prefactor": 15.9}, {"step": "2 H* → H2*", "times": "2", "values": "as above"}, {"step": "H2* → H2(g)", "times": "2", "values": "as above"}]}]}, "competing_reactions": {"fastest_steps_of_each_reactant_and_ligand": {"Mo(C6H6)2*": [{"step": "Mo(C6H6)2* → Mo(cyclo[CCHCHCHCHCH])(C6H6)* + H*", "values": "as above"}, {"step": "Mo(C6H6)2* → Mo(C6H6)2(g)", "rev-vdW-DF2": [0.92, 0.92, 7.2, 8.7, 9.7], "r²SCAN+rVV10": [0.98, 0.98, 6.6, 8.2, 9.3], "optB88-vdW": [0.99, 0.99, 6.4, 8.1, 9.2], "RPBE": [-0.3, 0.0, 13.0, 13.1, 13.1], "log10_prefactor": 16.8}, {"step": "Mo(C6H6)2* → Mo(C6H6)* + C6H6*", "note": "Its top is the highest of several saddles.", "rev-vdW-DF2": [-1.92, 1.25, 0.1, 2.2, 3.8], "r²SCAN+rVV10": [-2.0, 1.39, -1.3, 1.1, 2.7], "optB88-vdW": [-1.98, 1.3, -0.5, 1.8, 3.4], "RPBE": [-1.5, 1.9, -6.8, -3.5, -1.1], "bonds_at_the_saddle": "Mo–C 2.33 Å", "log10_prefactor": 13.3}], "SiH4*": [{"step": "SiH4* → SiH3* + H*", "values": "as above"}, {"step": "SiH4* → SiH4(g)", "rev-vdW-DF2": [1.29, 1.29, 1.9, 4.3, 5.9], "r²SCAN+rVV10": [1.41, 1.41, 0.6, 3.2, 5.0], "optB88-vdW": [1.13, 1.13, 3.5, 5.6, 7.1], "RPBE": [0.62, 0.62, 9.0, 10.2, 10.9], "log10_prefactor": 15.6}], "C6H6*": [{"step": "C6H6* → C6H6(g)", "values": "as above"}, {"step": "C6H6* → cyclo[CCHCHCHCHCH]* + H*", "rev-vdW-DF2": [0.12, 0.72, 6.0, 7.0, 7.6], "r²SCAN+rVV10": [0.13, 0.8, 5.1, 6.2, 7.0], "optB88-vdW": [0.31, 0.92, 3.9, 5.2, 6.2], "RPBE": [0.61, 1.22, 0.7, 2.6, 3.9], "bonds_at_the_saddle": "C–H 1.78 Å", "log10_prefactor": 13.3}]}, "the_precursor_alone": {"about": "One dose and purge of the precursor on the clean face at 400 °C, in rev-vdW-DF2's simulation.", "gases_given_off_less_taken_up_per_nm2": {"H2(g)": 4.9, "Mo(C6H6)2(g)": -1.9}, "left_on_each_nm2": {"CCHCHCCHC*": 2.1, "cyclo[CCCHCHCHCH]*": 1.7, "Si*": 0.87}, "one_of_its_routes": "3/7 MoSi2(s) + Mo(C6H6)2(g) → 2/7 Mo5Si3(s) + 2 cyclo[CCCHCHCHCH]* + 2 H2(g)", "steps": [{"step": "Mo(C6H6)2(g) → Mo(C6H6)2*", "values": "as above"}, {"step": "Mo(C6H6)2* → Mo(cyclo[CCHCHCHCHCH])(C6H6)* + H*", "values": "as above"}, {"step": "Mo(cyclo[CCHCHCHCHCH])(C6H6)* → Mo(C6H6)* + cyclo[CCHCHCHCHCH]*", "values": "as above"}, {"step": "Mo(C6H6)* → Mo(cyclo[CCHCHCHCHCH])* + H*", "values": "as above"}, {"step": "Mo(cyclo[CCHCHCHCHCH])* → Mo* + cyclo[CCHCHCHCHCH]*", "values": "as above"}, {"step": "cyclo[CCHCHCHCHCH]* → cyclo[CCCHCHCHCH]* + H*", "times": "2", "values": "as above"}, {"step": "2 H* → H2*", "times": "2", "values": "as above"}, {"step": "H2* → H2(g)", "times": "2", "values": "as above"}, {"step": "Mo* → Mo(s)", "values": "as above"}, {"step": "5/7 MoSi2(s) → 1/7 Mo5Si3(s) + Si*", "times": "3/5", "reaction_energy_eV": {"rev-vdW-DF2": 0.23, "r²SCAN+rVV10": 0.28, "optB88-vdW": 0.11, "RPBE": 0.3}}, {"step": "5/3 Mo(s) + Si* → 1/3 Mo5Si3(s)", "times": "3/5", "reaction_energy_eV": {"rev-vdW-DF2": -0.68, "r²SCAN+rVV10": -0.79, "optB88-vdW": -0.56, "RPBE": -0.77}}]}, "by_thermodynamics": {"about": "Each reactant's most favourable overall reaction by itself or with the film, whatever its rate, among the calculated solids and this network's gases, by rev-vdW-DF2's free energy at 300 °C.", "Mo(C6H6)2": {"reaction": "8/3 MoSi2(s) + Mo(C6H6)2(g) → 11/3 MoC(s) + 16/3 SiC(s) + 3 CH4(g)", "electronic energy, and free energy at 200, 300 and 400 °C with each gas at 1 bar, in eV": {"rev-vdW-DF2": [-5.93, -7.23, -7.42, -7.61], "r²SCAN+rVV10": [-6.38, -7.68, -7.87, -8.06], "optB88-vdW": [-6.71, -8.01, -8.2, -8.39], "RPBE": [-3.21, -4.51, -4.71, -4.9]}, "agreement": "The functionals agree on the sign at 300 °C, where they differ by up to 3.49 eV, or 50% of its mean size."}, "SiH4": {"reaction": "SiH4(g) → Si(s) + 2 H2(g)", "electronic energy, and free energy at 200, 300 and 400 °C with each gas at 1 bar, in eV": {"rev-vdW-DF2": [-0.24, -0.74, -0.84, -0.94], "r²SCAN+rVV10": [-0.18, -0.69, -0.78, -0.88], "optB88-vdW": [-0.2, -0.7, -0.8, -0.9], "RPBE": [0.0, -0.51, -0.6, -0.7]}, "agreement": "The functionals agree on the sign at 300 °C, where they differ by up to 0.24 eV, or 32% of its mean size."}}, "decomposition_in_the_gas": {"method": "Single points in Gaussian bases in our DFT code, on PBE0-D3(BJ) structures, for the single steps that a search with the learned potential OrbMol-v2 found likeliest. Saddles have transition-state theory's rates, and bonds that break without one a ceiling, from rejoining at every collision. The rates are for 10 Pa of the vapour in 100 Pa of N2, and are forward ones alone, so less is lost where the products rejoin. Surfaces, chains and routes of several steps aren't counted, and can be far faster. Against 5 measured rates of silanes' and aluminium alkyls' eliminations at high pressure, the rates were off by a mean factor of 18.1 in ωB97M-V, 19.8 in PBE0-D3(BJ) and 86.0 in r²SCAN-D4. As free-energy barriers, in ωB97M-V, 8 differences between them of over 0.2 eV (0.68 on average) were 29% off, and 100% had the right sign. So ωB97M-V missed our pass mark (tenfold, with differences under 50% off and 85% right in sign). No transition metal's rate was checked, nor the slowing at low pressure. These rates aren't in the simulation.", "Mo(C6H6)2": {"fastest_at_400_°C": "Mo(C6H6)2 → Mo(C6H6) + C6H6", "doubts": ["Some of these results are doubtful; see the notes after them."], "log10 of a ceiling on the calculated channels' forward rate per second at 200, 300 and 400 °C": {"ωB97M-V": [-17.1, -10.8, -6.5], "PBE0-D3(BJ)": [-18.5, -12.0, -7.5], "r²SCAN-D4": [-19.0, -12.4, -7.8], "ωB97M(2)": [-22.4, -15.2, -10.2], "CCSD(T)": [-21.3, -14.3, -9.4]}, "notes_on_the_results": {"doubts": ["ωB97M-V's energy of Mo(C6H6)2 → Mo(C6H6) + C6H6 is 38 kJ/mol below CCSD(T)'s 370 (both electronic), so the main value is unsure."]}}, "SiH4": {"fastest_at_400_°C": "SiH4 → SiH2 + H2", "doubts": ["This molecule is one of the check's. At 837 °C and high pressure, ωB97M-V's rate for single molecules is 7.4 times too slow."], "log10 of the calculated channels' forward rate per second at 200, 300 and 400 °C": {"ωB97M-V": [-13.9, -9.4, -6.3], "PBE0-D3(BJ)": [-14.8, -10.2, -6.9], "r²SCAN-D4": [-15.2, -10.5, -7.2], "ωB97M(2)": [-14.9, -10.2, -7.0], "CCSD(T)": [-14.4, -9.8, -6.7]}}}}, "simulated_growth": {"about": "Simulated every 25 °C. Growth is the metal's atoms a nm² in the last cycle, and counts from 0.15. It's unlimited, as in chemical vapour deposition, if it's over 30 or if a dose of the precursor by itself still deposits over a quarter as much after 200 to 1,900 s of it, on the shared steps, which lack any traps or routes that this cycle's add. That deposit may then still be changing, by tenfold or more. What one reactant deposits otherwise is named at about that share, and etching is a net loss of the metal. Such rates assume an endless supply of gas. Self-limited growth needn't be saturated, since the cycle may clear the residues that stop a reactant by itself. A window is where growth is self-limited, the metal's share of the deposit is within 9 at.% of the film's, the precursor doesn't go on depositing with its residues, and no foreign solid is named. One is named only if it's favoured at the end of every dose (in unlimited growth, of the precursor's), among the elements and the incomplete set of compounds, nearly all binary, that were calculated. The face also has to hold over one atom a nm² of each of its foreign elements, even if only in whole ligands, so a solid may be favoured within a window too. Of several, the one that gains most for each of its atoms is named, though another may be more stable. All four functionals put every checked deposition from a halide, a carbonyl or RuO4 too far uphill, by about half of its enthalpy's mean size, so a lack of growth, or etching, may be false even where they agree.", "doubt": "The precursor's carbon has no sink in the model's main runs, so any that stays shuts the face, and limits the growth by assumption. A lack of deposition by the precursor alone, or a window's upper end, is therefore no sign that it's stable. In the other limit, if its carbon can also become graphite with no barrier, which may be too easy, the precursor alone first goes on depositing at 475 °C in rev-vdW-DF2. Only bare C atoms and chains become graphite, so any other fragments can jam the face, and delay that by over 100 K.", "rev-vdW-DF2": {"outcomes": {"50 to 125 °C": "no growth of MoSi2", "150 to 650 °C": "no growth of MoSi2, with solid SiC favoured"}, "°C": [100, 150, 200, 250, 300, 350, 400], "Mo in a cycle": [0, 0.007, 0, 0, 0, 0, 0], "Si in a cycle": [0, 0.014, 0, 0, 0, 0, 0], "Mo from the precursor alone, with no sink for its carbon": [0, 0.0055, 0, 0, 0, 0, 0], "Mo from the precursor alone, if its residues can form solids, and its carbon graphite, with no barrier": [0, 0.0055, 0, 0, 0, 0, 0], "still_changing_in_the_last_cycle": "150 °C", "C left in broken ligands by its first dose": [18, 20, 20, 22, 23, 23, 23], "at_400_°C_where_the_cycles_give_no_growth": {"left_on_each_nm2": {"Si*": 16, "CCHCHCCHC*": 3.8}, "most_limiting_step": "The face is still slowly filling with C, of which the doses remove less than they bring."}}, "r²SCAN+rVV10": {"outcomes": {"50 °C": "no growth of MoSi2", "75 °C": "no growth of MoSi2, with solid SiC favoured", "100 to 150 °C": "no growth of MoSi2", "175 to 650 °C": "no growth of MoSi2, with solid SiC favoured"}, "°C": [100, 150, 200, 250, 300, 350, 400], "Mo in a cycle": [0, 0, 0.0069, 0, 0, 0, 0], "Si in a cycle": [0, 0, 0.014, 0, 0, 0, 0], "Mo from the precursor alone, with no sink for its carbon": [0, 0, 0, 0.011, 0, 0, 0], "Mo from the precursor alone, if its residues can form solids, and its carbon graphite, with no barrier": [0, 0, 0, 0.011, 0, 0, 0], "still_changing_in_the_last_cycle": "225 °C", "C left in broken ligands by its first dose": [13, 18, 20, 20, 21, 23, 23], "at_400_°C_where_the_cycles_give_no_growth": {"left_on_each_nm2": {"Si*": 16, "CCHCHCCHC*": 3.8}, "most_limiting_step": "The face is still slowly filling with C, of which the doses remove less than they bring."}}, "optB88-vdW": {"outcomes": {"50 to 100 °C": "no growth of MoSi2", "125 to 650 °C": "no growth of MoSi2, with solid SiC favoured"}, "°C": [100, 150, 200, 250, 300, 350, 400], "Mo in a cycle": [0, 0.0066, 0, 0, 0, 0, 0], "Si in a cycle": [0, 0.013, 0, 0, 0, 0, 0], "Mo from the precursor alone, with no sink for its carbon": [0, 0, 0.0072, 0, 0, 0, 0], "Mo from the precursor alone, if its residues can form solids, and its carbon graphite, with no barrier": [0, 0, 0.0072, 0, 0, 0, 0], "still_changing_in_the_last_cycle": "175 °C", "C left in broken ligands by its first dose": [13, 20, 20, 21, 23, 23, 23], "at_400_°C_where_the_cycles_give_no_growth": {"left_on_each_nm2": {"Si*": 15, "CCHCHCCHC*": 3.8}, "most_limiting_step": "The face is still slowly filling with C, of which the doses remove less than they bring."}}, "RPBE": {"outcomes": {"50 to 625 °C": "no growth of MoSi2", "650 °C": "no growth of MoSi2, with solid SiC favoured"}, "°C": [100, 150, 200, 250, 300, 350, 400], "Mo in a cycle": [0, 0, 0, 0, 0, 0, 0], "Si in a cycle": [0, 0, 0, 0, 0, 0, 0], "Mo from the precursor alone, with no sink for its carbon": [0, 0, 0, 0, 0, 0, 0], "Mo from the precursor alone, if its residues can form solids, and its carbon graphite, with no barrier": [0, 0, 0, 0, 0, 0, 0], "C left in broken ligands by its first dose": [0, 0, 0, 0, 0, 0, 0], "at_400_°C_where_the_cycles_give_no_growth": {"left_on_each_nm2": {"Si*": 14}, "most_limiting_step": "Mo(C6H6)2* → Mo(cyclo[CCHCHCHCHCH])(C6H6)* + H*, in the dose and purge of Mo(C6H6)2. Its barrier on the bare face is 0.61 eV. Made ten times faster both ways, it raises the growth a few cycles later from 2e-05 to 0.0002, the most of 22 tried that pile up no residue. Over the last 20 of 200 more cycles the mean growth is 0.00016 with that haste, and 1.9e-05 without."}}, "rev-vdW-DF2, if every adsorbate crowds every other": {"50 to 175 °C": "no growth of MoSi2", "200 to 250 °C": "no growth of MoSi2, with solid SiC favoured", "275 to 625 °C": "no growth of MoSi2, with solid C favoured", "650 °C": "no growth of MoSi2, with solid SiC favoured"}}, "one_simulated_cycle": {"about": "Cycle 100 of rev-vdW-DF2's simulation at 400 °C, on each nm². Only the largest amounts are given.", "doses": [{"dose": "Mo(C6H6)2", "gases_given_off_less_taken_up": {}, "left_after_its_purge": {"Si*": 16, "CCHCHCCHC*": 3.8}, "change_in_solids": {}}, {"dose": "SiH4", "gases_given_off_less_taken_up": {}, "left_after_its_purge": {"Si*": 16, "CCHCHCCHC*": 3.8}, "change_in_solids": {}}]}, "simulated_window_up_to_400_°C": {"rev-vdW-DF2": "none", "r²SCAN+rVV10": "none", "optB88-vdW": "none", "RPBE": "none", "agreement": "No functional has one.", "rev-vdW-DF2, if every adsorbate crowds every other": "none"}}